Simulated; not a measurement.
{"step": "CF3C(O)2CHC(CF3)O* → hfac* + O*", "abbreviations": {"hfac": "hexafluoroacetylacetonate, C5HO2F6"}, "face": "Ir(211)", "about": "Part of a network of reactions for the thermal atomic layer deposition of Ir on itself. The slab was cut from the crystal at rev-vdW-DF2's lattice (a = 3.859 Å), and is 8.5 Å thick, with its lowest 50% of atoms held. It has (111) terraces three atoms wide, between (100) steps. In rev-vdW-DF2's tests of this slab with Cl, CO and an adatom, a finer k-mesh than the energies' moved an energy of adsorption by up to 0.008 eV (0.4%), a wider cell (where the site was the same) by 0.009 eV (0.5%), and more held layers by 0.02 eV (1.2%), where the percentages are of those energies' mean size.", "method": "Plane-wave PAW DFT in our DFT code. rev-vdW-DF2 made the structures and vibrations, from starts that learned potentials proposed, and r²SCAN+rVV10, optB88-vdW and RPBE are single points on those structures. optB88-vdW is close kin to rev-vdW-DF2, so their agreement shows little, and RPBE has no dispersion, so it binds large fragments too weakly. A star marks what is adsorbed. Each fragment is alone in its cell on a clean face, where a film that grows is crowded and rough. Energies are electronic, with no zero-point energy unless they say so. The slab is Ir120, with its lowest 60 atoms held, in a cell of 1.82 nm² by 27.5 Å, with a dipole correction. Its k-mesh is 2×2 shifted for structures and 2×2 shifted for energies, which are extrapolated from a Gaussian smearing of 0.2 eV. Each energy had a search for lower electronic states. rev-vdW-DF2's also tested for a magnet, and the other methods have spin only where it found one. Wavenumbers are with the slab held still, so by the reduced mass the stretch of a bond to one of its atoms is too low, by up to about half where that atom is much the lighter. Reactants and products are each at their lowest found, and apart, from runs that aren't among those timed here. Atoms count as bonded within 1.22 times the sum of their covalent radii plus 0.1 Å, and hollows of different stacking aren't told apart.", "search": "The learned potential PET-MAD began 18 scans and 40 guesses with the bonds half made, and refined the lowest, which it also tried at 24 other places. Another learned potential climbed from 32 copies of the lowest tops. DFT tried 3 of the lowest paths, and a lower one may exist. Moves between sites and conformers are taken to be faster than the step. One calculator jumped between all these structures, which is the likely cause of any warning on its trajectory's energy.", "known_errors": ["Against 15 barriers of small molecules on Ru, Rh, Ir and NiAl, derived from measurements (three are those of functionals that match molecular beams, one of them RPBE), the mean absolute error was 0.41 eV (46% of the mean size) in rev-vdW-DF2, 0.50 (55%) in r²SCAN+rVV10, 0.35 (39%) in optB88-vdW and 0.16 (18%) in RPBE. On average rev-vdW-DF2 put the 7 from the gas 0.56 eV (77%) too low, the 5 splittings on the surface 0.29 eV (31%) too low and the 3 recombinations 0.28 eV (22%) too high. In rev-vdW-DF2, 29 differences between them of over 0.2 eV (0.87 on average) were 58% off, and 86% had the right sign. So rev-vdW-DF2 missed our pass mark (0.2 eV and 25%, with differences under 50% off and 85% right in sign). RPBE met it. Trends between faces are barely tested. No measured case had a halogen, a precursor or a large ligand, or was on Mo or a silicide.", "A random 162 steps were searched again on PET-MAD alone, about three times as hard and from another seed. In rev-vdW-DF2 its top was over 0.1 eV lower (about 14% of a typical barrier) in 24, and that much higher in 11. Only 10 of the lower ones were converged saddles that lead to the products, and those were at most 0.5 eV lower.", "As a test of the program alone, VASP made r²SCAN+rVV10 single points on the same structures for 1099 steps of smaller fragments without spin. Its barriers differed from our DFT code's by a mean 0.004 eV (0.6% of their mean size), and by at most 0.03."], "outcome": "The top is a saddle that was converged on DFT's forces, with a negative curvature along its mode. DFT relaxations from its two sides gave the structures before and after it. Those could stop at 0.05 eV/Å, so either may be a shelf and no true minimum.", "top_above_the_reactants_eV": {"rev-vdW-DF2": 0.92, "r²SCAN+rVV10": 0.95, "optB88-vdW": 0.89, "RPBE": 1.06, "range": "0.17 eV, 18% of their mean size (0.06 eV without RPBE)"}, "reaction_energy_eV": {"rev-vdW-DF2": -1.03, "r²SCAN+rVV10": -1.04, "optB88-vdW": -1.05, "RPBE": -1.26, "range": "0.23 eV, 21% of their mean size (0.02 eV without RPBE)", "signs": "agree"}, "rates": {"about": "By transition-state theory, at kT/h over the highest in free energy of the top and the two sides, with no tunnelling, diffusion or count of equivalent paths. Where two fragments meet, a constant is per site, and is to be multiplied by both coverages. The adsorbate's atoms vibrate harmonically on a rigid slab, with imaginary modes and those under 50 cm⁻¹ raised to that, which understates the entropy of what is loosely bound.", "°C": [200, 300, 400], "forward": {"rev-vdW-DF2_zero_point_change_to_the_top_eV": -0.03, "rev-vdW-DF2_prefactor_over_the_top_at_300_°C_per_s": "1.2e+13", "log10_rate_constant_per_s": {"rev-vdW-DF2": [3.6, 5.3, 6.5], "r²SCAN+rVV10": [3.2, 5.0, 6.2], "optB88-vdW": [3.9, 5.6, 6.7], "RPBE": [2.0, 4.0, 5.4], "range": [1.9, 1.6, 1.3], "range_without_RPBE": [0.7, 0.6, 0.5]}}, "backward": {"rev-vdW-DF2_zero_point_change_to_the_top_eV": 0.0, "rev-vdW-DF2_prefactor_over_the_top_at_300_°C_per_s": "2.6e+12", "log10_rate_constant_per_s": {"rev-vdW-DF2": [-8.3, -4.7, -2.1], "r²SCAN+rVV10": [-8.8, -5.1, -2.5], "optB88-vdW": [-8.2, -4.6, -2.0], "RPBE": [-12.4, -8.0, -5.0], "range": [4.2, 3.4, 3.0], "range_without_RPBE": [0.6, 0.5, 0.5]}}}, "in_rev-vdW-DF2": {"apart": {"CF3C(O)2CHC(CF3)O*": "O to 1 Ir (×3); C to 1 Ir (×2)", "O*": "O to 2 Ir", "hfac*": "O to 1 Ir (×2); C to 1 Ir (×2)"}, "along_the_path": {"before": {"eV_against_the_top_on_the_structures_mesh": -0.79, "parting_C5–O6_Å": 1.41, "bonded": "O to 1 Ir (×3); C to 1 Ir (×2)"}, "top": {"eV_against_the_top_on_the_structures_mesh": 0.0, "parting_C5–O6_Å": 2.0, "bonded": "O to 1 Ir (×2); C to 1 Ir (×2); O to 2 Ir"}, "after": {"eV_against_the_top_on_the_structures_mesh": -0.58, "parting_C5–O6_Å": 3.31, "bonded": "O to 1 Ir (×2); C to 1 Ir (×2); O to 3 Ir"}}, "at_the_top": {"bonds_to_the_slab_Å": {"O1–Ir(s)": [2.0], "C2–Ir(s)": [2.15], "C3–Ir(s)": [2.13], "O6–Ir(s)": [1.98, 2.13], "O7–Ir(s)": [2.1]}, "own_bonds_Å": {"O1–C2": 1.35, "C2–C3": 1.48, "C3–C5": 1.49, "C5–O7": 1.28, "C5–C8": 1.54, "C8–F9": 1.35, "C8–F10": 1.36, "C8–F11": 1.34, "C2–C12": 1.53, "C12–F13": 1.35, "C12–F14": 1.36, "C12–F15": 1.35}, "bader_charge_e": -1.45, "bader_charges_e": {"O1": -0.94, "C2": 0.55, "C3": -0.1, "C5": 0.92, "O6": -0.74, "O7": -1.04, "C8": 1.79, "F9": -0.62, "F10": -0.61, "F11": -0.63, "C12": 1.77, "F13": -0.63, "F14": -0.63, "F15": -0.61}, "work_function_eV": {"clean": 5.53, "with_it": 5.83}, "d_band_centre_of_the_bonded_atoms_when_clean_eV": -2.13, "largest_move_of_a_slab_atom_Å": 0.23, "wavenumbers_cm-1": "195i 50 52 53 56 58 71 122 162 192 221 223 232 289 299 347 373 401 436 469 478 497 513 517 554 577 613 672 696 713 783 814 915 1001 1026 1073 1088 1110 1136 1174 1200 1226 1326 1417 3064", "structure_Å": "O1 0.00 0.00 1.99; C2 -0.18 1.34 2.04; C3 -1.50 2.00 1.92; H4 -1.59 2.94 2.46; C5 -2.76 1.21 1.86; O6 -3.94 2.27 0.64; O7 -2.82 0.08 1.26; C8 -3.68 1.32 3.09; F9 -3.86 2.61 3.45; F10 -3.10 0.68 4.14; F11 -4.88 0.76 2.88; C12 0.87 2.01 2.93; F13 2.12 1.72 2.51; F14 0.74 3.36 2.94; F15 0.74 1.58 4.20; Ir(s) 0.24 -0.51 0.07; Ir(s) -0.44 2.19 0.08; Ir(s) -4.63 1.30 -1.13; Ir(s) -2.79 3.16 -0.70; Ir(s) -2.18 0.30 -0.72"}}, "notes": ["Whatever has over nine atoms other than H is in a wider cell than the rest. Each energy is taken against its own cell's clean slab."], "run_times": ["a search for a fragment's poses with the learned potential PET-MAD (135 atoms): 2,243 s on 16 vCPUs (Intel Xeon).", "a search for a step's saddles with the learned potential PET-MAD (135 atoms): 1,275 s on 16 vCPUs (AMD EPYC).", "rev-vdW-DF2 search for a saddle and its ends in our DFT code, with the learned potential PET-MAD choosing the steps, 2 runs (135 atoms): 2,650 to 5,946 s each on 16 vCPUs (Intel Xeon).", "rev-vdW-DF2 relaxation of a slab in our DFT code (120 atoms): 117 s on 16 vCPUs (AMD EPYC).", "rev-vdW-DF2 single point on a slab in our DFT code, with a search for lower electronic states, 3 runs (120 to 135 atoms): 104 to 727 s each on 16 vCPUs (AMD EPYC).", "r²SCAN+rVV10 single point on a slab in our DFT code, with a search for lower electronic states, 2 runs (120 to 135 atoms): 311 to 312 s each on 16 vCPUs (AMD EPYC).", "optB88-vdW single point on a slab in our DFT code, with a search for lower electronic states, 2 runs (120 to 135 atoms): 120 to 198 s each on 16 vCPUs (AMD EPYC, Intel Xeon).", "RPBE single point on a slab in our DFT code, with a search for lower electronic states, 2 runs (120 to 135 atoms): 76 to 114 s each on 16 vCPUs (AMD EPYC, Intel Xeon).", "searches for saddles and their ends with a learned potential, and not DFT (135 atoms): 27 s on one shared H100.", "rev-vdW-DF2 force constants of an adsorbate by finite differences in our DFT code, 3 runs (135 atoms): 1,421 to 1,988 s each on 16 vCPUs (AMD EPYC, Intel Xeon)."]}